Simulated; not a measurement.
{"formula": "LaIrF6", "space_group": "P-31c", "property": "orbital make-up of the electronic states", "method": {"name": "r²SCAN, with Löwdin's projections of the states", "program": "our DFT code", "known_error": "In our tests on 61 crystals, our DFT code and VASP agreed within 0.05 eV on a centre and 1 point on a share nine times in ten, but another choice of orbitals often changes a share by 10 to 60% of itself, and typically moves a centre by 0.1 eV, or by 0.3 for an early metal's d and 0.7 for a metal's p."}, "notes": ["Our DFT code projects the states on free atoms' orbitals, made orthogonal by Löwdin's method, and our own script averages over energy, so counts and shares are approximate.", "A shell's centre is the mean energy of the middle 80% of its filled states, over all its element's atoms, and its marks are the means around their 10% and 90% points. Its count includes its share of the bonds, so a formally empty shell has one too.", "What a shell has below the lowest energy that is counted, as in the 2s bands of N, O and F, is left out, so its count can be short.", "Energies are from the valence-band top, and states are counted down to −12 eV. A shell may have gaps between its marks, so its centre is a mean and needn't be a level. Weight in a distant band can pull a mark far out, and the centre too.", "The shares of the highest filled and the lowest empty state are means over any states that are degenerate with them. Those within 0.3 eV can differ, since a flatter band nearby can outweigh that state.", "The rest of the states lies in shells that aren't named, such as most elements' outer s, or in no orbital, as between the atoms. Most metals' empty p shells aren't projected on, so their neighbours' counts and shares take in part of that weight.", "The d shell of La is wide enough to take in part of the neighbours' states, so its weight in the filled states can be too high.", "The f shell of La is empty in the free atom, so its count is mixed in from other states, and its weight in the filled states depends much on the projection.", "r²SCAN puts the empty f levels of La too low, so their share of the lowest empty states can be too high.", "These states are calculated without spin–orbit coupling, which would split Ir 5d.", "The remaining notes are on the crystal's structure and ground state.", "In our tests on compounds of Rh, Ir, Pd, Pt or Au with oxygen or a halogen, the gap in r²SCAN was typically 30 to 50% narrower than HSE06's, which may itself be too wide.", "With spin–orbit coupling a gap in r²SCAN is usually too narrow, so it needn't be nearer the real one than the gap without."], "structure": {"cell": {"a": 5.308, "c": 10.363}, "sites": [["La", "2c", "1/3", "2/3", 0.25], ["Ir", "2b", 0, 0, 0], ["F", "12i", -0.0108, 0.2949, 0.1174]], "relaxed_in": "r²SCAN", "starting_structure": "a calculated one from the Alexandria database"}, "values": {"filled_shells": {"La 5d": {"electrons_per_atom": 0.8, "centre_eV": -5.59, "lower_mark_eV": -7.1, "upper_mark_eV": -2.7}, "La 4f": {"electrons_per_atom": 0.2, "centre_eV": -4.57, "lower_mark_eV": -6.3, "upper_mark_eV": -0.9}, "Ir 5d": {"electrons_per_atom": 6.9, "centre_eV": -1.71, "lower_mark_eV": -6.7, "upper_mark_eV": 0.0}, "F 2p": {"electrons_per_atom": 5.5, "centre_eV": -5.04, "lower_mark_eV": -6.7, "upper_mark_eV": -3.8}}, "shares_within_0.3_eV_of_the_valence_band_top_percent": {"Ir 5d": 78, "F 2p": 19, "La 5d": 1, "the rest": 1}, "shares_within_0.3_eV_of_the_conduction_band_bottom_percent": {"Ir 5d": 59, "F 2p": 17, "La 4f": 13, "La 5d": 5, "the rest": 6}, "shares_of_the_highest_filled_state_percent": {"Ir 5d": 76, "F 2p": 23, "La 4f": 1, "the rest": 1}, "shares_of_the_lowest_empty_state_percent": {"Ir 5d": 63, "F 2p": 17, "La 5d": 7, "La 4f": 5, "the rest": 8}}, "ground_state": {"method": "r²SCAN", "program": "our DFT code", "energy_above_hull_meV_per_atom": 92, "magnetic_order": "none"}, "run_times": {"this_property": ["Our DFT code, r²SCAN single point with density of states (16 atoms, 108 k-points, 864-point k-mesh for the density of states): 14 s on 16 vCPUs (AMD EPYC)."]}}